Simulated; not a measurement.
{"series": "The structure and bands of amorphous In₂O₃ in cells of two sizes", "what_changes": "the cells' size, and with it the glass itself, which quenches about 3% denser in the smaller cells. So the differences needn't be those of one glass in two sizes, and it's unknown which is nearer the bulk. They were also quenched by different versions of the learned potential", "about": "These values are gathered from the members' own records, and the series may have further members that aren't given here. A pair of members is compared in the methods that have both. The methods disagree on it if two put it in opposite orders, each by more than any stated margin, and it's otherwise too close to tell if one is within that margin. Signs are counted likewise. A percentage is null where the mean size is within the margin. Agreement between methods doesn't show that they're right.", "quantities": [{"quantity": "gap, in eV", "methods_and_checks": [{"for": ["In₂O₃, in cells of 150 atoms, cooled at 30 K/ps"], "about": "Plane-wave PAW calculations in the DFT code, on periodic amorphous cells of 52 to 72 metal atoms, which a learned potential quenched and r²SCAN relaxed. The other methods are single points there, and the nuclei are at rest. DD-PBE0 has 1/ε∞ of exact exchange, and HISS is a double range-separated hybrid. DD-RSH-CAM has Thomas and Fermi's range here, counting any filled outer d shells, which isn't fitted to ε(q) as the published method's is. Each value is from six cells, which the methods share, so they can agree on a difference that is only the cells' scatter. Cells that began to crystallise, or that formed an O–O or metal–metal bond, were dropped, and r²SCAN aged the rest by keeping the lower forms that passing defects set off. Real films are sputtered or grown, and not quenched. The gap is from the highest filled level to the lowest empty one. The former is a localised tail state, so it isn't a Tauc gap. Before any ageing, eight cells of InGaZnO₄ that were three times as large had mean gaps at Γ 11 ± 4% narrower in r²SCAN and 7 ± 2% in HSE06 than eight of 168 atoms (with standard errors). So the gap isn't converged in size, probably since a larger cell holds a deeper tail state. Measured amorphous oxides with Sn, Si or Mg were compared with the nearest of our films, or with a mean of two. Films with W, Al, Hf or any other added cation weren't checked, nor were any masses, edges or permittivities. Four densities, of In–Si and In–Sn oxides, were 7.2% off in r²SCAN (root mean square), and their changes by 60% of the measured ones, which misses our bars of 5 and 50%. In–Si's three were 5 to 9% too high and In–Sn's 4% too low, but they were measured in different ways. With no bar set, ours were 16 and 21% denser than an ALD Sn–Zn oxide and SnO₂ from solution. The peaks of nine In–O, Sn–O and Zn–O bond lengths were 0.8% off (root mean square), within our bar of 2%. Against six measured gaps of oxides with Sn or Mg, HSE06's were 17 to 45% too narrow (31% on average), which misses our bar of 15%, r²SCAN's 63% and TASK's 36%, while DD-RSH-CAM's were on average 18% too wide. HISS's and DD-PBE0's were 12 and 15% off, either way (root mean squares). No method gave the changes from film to film better than guessing none, though the papers' ways of reading a gap differ by about as much as their films do. A measured gap is an extrapolated onset, which leaves out the tail states that set these."}, {"for": ["In₂O₃, in cells of 180 atoms, cooled at 30 K/ps"], "about": "Plane-wave PAW calculations in the DFT code, on periodic amorphous cells of about 72 metal atoms, which a learned potential quenched and r²SCAN relaxed. The other methods are single points there, and the nuclei are at rest. DD-PBE0 has 1/ε∞ of exact exchange, and HISS is a double range-separated hybrid. DD-RSH-CAM has Thomas and Fermi's range here, counting the d shells, which isn't fitted to ε(q) as the published method's is. Each value is from six to eight cells, which the methods share, so they can agree on a difference that is only the cells' scatter. Cells that began to crystallise were dropped, and r²SCAN aged the rest by keeping the lower forms that passing defects set off. Real films are sputtered or grown, and not quenched. The gap is from the highest filled level to the lowest empty one. The former is a localised tail state, so it isn't a Tauc gap. Before any ageing, eight cells of InGaZnO₄ that were three times as large had mean gaps at Γ 11 ± 4% narrower in r²SCAN and 7 ± 2% in HSE06 than eight of this size (with standard errors). So the gap isn't converged in size, probably since a larger cell holds a deeper tail state. Against measured films, r²SCAN's densities of InGaZnO₄, In₂O₃ and Ga₂O₃ were 2.3% off and the peaks of six bond lengths 0.9% (root mean squares), within our bars of 5 and 2%. Ten measured gaps, of eight compositions from In:Ga:Zn 1:0:1 to Ga₂O₃, were compared with the nearest of ours. On average HSE06's were 21% too narrow, which misses our bar of 15%, r²SCAN's 56%, TASK's 25% and those of G₀W₀ on r²SCAN 6%, while HISS's were 8% too wide, DD-PBE0's 9% and DD-RSH-CAM's 34%. A measured gap is an extrapolated onset, which leaves out the tail states that set these. HSE06's changes with composition were off by 18% of the measured changes (0.14 eV), within our bar of 50%. With no bar set, for InGaZnO₄ and Ga₂O₃ the root of DD-PBE0's ε∞ was 3 to 5% under the refractive index at 620 to 980 nm, and that ε∞ with the ions' part was 1 and 10% over the static permittivity. The masses and edges weren't checked."}], "members": [{"member": "In₂O₃, in cells of 150 atoms, cooled at 30 K/ps", "note": "r²SCAN's standard error over 6 cells is 0.04. The two DD hybrids take 1/ε∞ = 0.238. Its cells' Bragg strength, a measure of order that is about 1 in a crystal, and lower in a glass's larger cells, is 0.27.", "r²SCAN": 0.93, "TASK": 1.8, "HSE06": 1.87, "HISS": 2.8, "DD-PBE0": 2.44, "DD-RSH-CAM": 3.13}, {"member": "In₂O₃, in cells of 180 atoms, cooled at 30 K/ps", "note": "r²SCAN's standard error over 7 cells is 0.03. The two DD hybrids take 1/ε∞ = 0.243. Its cells' Bragg strength, a measure of order that is about 1 in a crystal, and lower in a glass's larger cells, is 0.2.", "r²SCAN": 1.04, "TASK": 1.95, "HSE06": 1.99, "HISS": 2.92, "DD-PBE0": 2.61, "DD-RSH-CAM": 3.32, "G₀W₀ on r²SCAN": 2.14}], "agreement": {"margin": 0.1, "all methods": {"on_each_member's_sign": {"agree": 2, "disagree": 0}, "on_each_pair's_order": {"agree": 1, "disagree": 0}}, "TASK against r²SCAN": {"on_each_member's_sign": {"agree": 2, "disagree": 0}, "on_each_pair's_order": {"agree": 1, "disagree": 0}, "mean_difference": 0.89, "mean_absolute_difference_as_percent_of_the_mean_size": 90.4, "mean_absolute_difference_in_changes_between_members_as_percent_of_their_mean_size": 36.4}, "HSE06 against r²SCAN": {"on_each_member's_sign": {"agree": 2, "disagree": 0}, "on_each_pair's_order": {"agree": 1, "disagree": 0}, "mean_difference": 0.945, "mean_absolute_difference_as_percent_of_the_mean_size": 95.9, "mean_absolute_difference_in_changes_between_members_as_percent_of_their_mean_size": 9.1}, "HISS against r²SCAN": {"on_each_member's_sign": {"agree": 2, "disagree": 0}, "on_each_pair's_order": {"agree": 1, "disagree": 0}, "mean_difference": 1.87, "mean_absolute_difference_as_percent_of_the_mean_size": 190.4, "mean_absolute_difference_in_changes_between_members_as_percent_of_their_mean_size": 9.1}, "DD-PBE0 against r²SCAN": {"on_each_member's_sign": {"agree": 2, "disagree": 0}, "on_each_pair's_order": {"agree": 1, "disagree": 0}, "mean_difference": 1.54, "mean_absolute_difference_as_percent_of_the_mean_size": 156.3, "mean_absolute_difference_in_changes_between_members_as_percent_of_their_mean_size": 54.5}, "DD-RSH-CAM against r²SCAN": {"on_each_member's_sign": {"agree": 2, "disagree": 0}, "on_each_pair's_order": {"agree": 1, "disagree": 0}, "mean_difference": 2.24, "mean_absolute_difference_as_percent_of_the_mean_size": 227.4, "mean_absolute_difference_in_changes_between_members_as_percent_of_their_mean_size": 72.7}}}, {"quantity": "valence edge against a reference at the O atoms, in eV", "methods_and_checks": [{"for": ["In₂O₃, in cells of 150 atoms, cooled at 30 K/ps"], "about": "Plane-wave PAW calculations in the DFT code, on periodic amorphous cells of 52 to 72 metal atoms, which a learned potential quenched and r²SCAN relaxed. The other methods are single points there, and the nuclei are at rest. DD-PBE0 has 1/ε∞ of exact exchange, and HISS is a double range-separated hybrid. DD-RSH-CAM has Thomas and Fermi's range here, counting any filled outer d shells, which isn't fitted to ε(q) as the published method's is. Each value is from six cells, which the methods share, so they can agree on a difference that is only the cells' scatter. Cells that began to crystallise, or that formed an O–O or metal–metal bond, were dropped, and r²SCAN aged the rest by keeping the lower forms that passing defects set off. Real films are sputtered or grown, and not quenched. An edge's zero is the electrostatic potential within 0.5 Å of the O nuclei, less the free atom's, as a mean. It depends on the PAW datasets, so only changes between films in one method mean anything. Those aren't band offsets, since the zero moves with O's neighbours, as a core level does. Before any ageing, eight cells of InGaZnO₄ that were three times as large had mean gaps at Γ 11 ± 4% narrower in r²SCAN and 7 ± 2% in HSE06 than eight of 168 atoms (with standard errors). So the gap isn't converged in size, probably since a larger cell holds a deeper tail state."}, {"for": ["In₂O₃, in cells of 180 atoms, cooled at 30 K/ps"], "about": "Plane-wave PAW calculations in the DFT code, on periodic amorphous cells of about 72 metal atoms, which a learned potential quenched and r²SCAN relaxed. The other methods are single points there, and the nuclei are at rest. DD-PBE0 has 1/ε∞ of exact exchange, and HISS is a double range-separated hybrid. DD-RSH-CAM has Thomas and Fermi's range here, counting the d shells, which isn't fitted to ε(q) as the published method's is. Each value is from six to eight cells, which the methods share, so they can agree on a difference that is only the cells' scatter. Cells that began to crystallise were dropped, and r²SCAN aged the rest by keeping the lower forms that passing defects set off. Real films are sputtered or grown, and not quenched. An edge's zero is the electrostatic potential within 0.5 Å of the O nuclei, less the free atom's, as a mean. It depends on the PAW datasets, so only changes between films in one method mean anything. Those aren't band offsets, since the zero moves with O's neighbours, as a core level does. Before any ageing, eight cells of InGaZnO₄ that were three times as large had mean gaps at Γ 11 ± 4% narrower in r²SCAN and 7 ± 2% in HSE06 than eight of this size (with standard errors). So the gap isn't converged in size, probably since a larger cell holds a deeper tail state."}], "members": [{"member": "In₂O₃, in cells of 150 atoms, cooled at 30 K/ps", "note": "r²SCAN's standard error over 6 cells is 0.04. The two DD hybrids take 1/ε∞ = 0.238.", "r²SCAN": -10.43, "TASK": -10.97, "HSE06": -11.13, "HISS": -12.18, "DD-PBE0": -11.46, "DD-RSH-CAM": -12.19}, {"member": "In₂O₃, in cells of 180 atoms, cooled at 30 K/ps", "note": "r²SCAN's standard error over 7 cells is 0.03. The two DD hybrids take 1/ε∞ = 0.243.", "r²SCAN": -10.49, "TASK": -11.04, "HSE06": -11.2, "HISS": -12.25, "DD-PBE0": -11.56, "DD-RSH-CAM": -12.3}], "agreement": {"margin": 0.09, "all methods": {"on_each_member's_sign": {"agree": 2, "disagree": 0}, "on_each_pair's_order": {"agree": 0, "disagree": 0, "too_close_to_tell": 1}}, "TASK against r²SCAN": {"on_each_member's_sign": {"agree": 2, "disagree": 0}, "on_each_pair's_order": {"agree": 0, "disagree": 0, "too_close_to_tell": 1}, "mean_difference": -0.545, "mean_absolute_difference_as_percent_of_the_mean_size": 5.2, "mean_absolute_difference_in_changes_between_members_as_percent_of_their_mean_size": null}, "HSE06 against r²SCAN": {"on_each_member's_sign": {"agree": 2, "disagree": 0}, "on_each_pair's_order": {"agree": 0, "disagree": 0, "too_close_to_tell": 1}, "mean_difference": -0.705, "mean_absolute_difference_as_percent_of_the_mean_size": 6.7, "mean_absolute_difference_in_changes_between_members_as_percent_of_their_mean_size": null}, "HISS against r²SCAN": {"on_each_member's_sign": {"agree": 2, "disagree": 0}, "on_each_pair's_order": {"agree": 0, "disagree": 0, "too_close_to_tell": 1}, "mean_difference": -1.75, "mean_absolute_difference_as_percent_of_the_mean_size": 16.8, "mean_absolute_difference_in_changes_between_members_as_percent_of_their_mean_size": null}, "DD-PBE0 against r²SCAN": {"on_each_member's_sign": {"agree": 2, "disagree": 0}, "on_each_pair's_order": {"agree": 0, "disagree": 0, "too_close_to_tell": 1}, "mean_difference": -1.05, "mean_absolute_difference_as_percent_of_the_mean_size": 10.0, "mean_absolute_difference_in_changes_between_members_as_percent_of_their_mean_size": null}, "DD-RSH-CAM against r²SCAN": {"on_each_member's_sign": {"agree": 2, "disagree": 0}, "on_each_pair's_order": {"agree": 0, "disagree": 0, "too_close_to_tell": 1}, "mean_difference": -1.79, "mean_absolute_difference_as_percent_of_the_mean_size": 17.1, "mean_absolute_difference_in_changes_between_members_as_percent_of_their_mean_size": null}}}, {"quantity": "conduction edge against a reference at the O atoms, in eV", "methods_and_checks": [{"for": ["In₂O₃, in cells of 150 atoms, cooled at 30 K/ps"], "about": "Plane-wave PAW calculations in the DFT code, on periodic amorphous cells of 52 to 72 metal atoms, which a learned potential quenched and r²SCAN relaxed. The other methods are single points there, and the nuclei are at rest. DD-PBE0 has 1/ε∞ of exact exchange, and HISS is a double range-separated hybrid. DD-RSH-CAM has Thomas and Fermi's range here, counting any filled outer d shells, which isn't fitted to ε(q) as the published method's is. Each value is from six cells, which the methods share, so they can agree on a difference that is only the cells' scatter. Cells that began to crystallise, or that formed an O–O or metal–metal bond, were dropped, and r²SCAN aged the rest by keeping the lower forms that passing defects set off. Real films are sputtered or grown, and not quenched. An edge's zero is the electrostatic potential within 0.5 Å of the O nuclei, less the free atom's, as a mean. It depends on the PAW datasets, so only changes between films in one method mean anything. Those aren't band offsets, since the zero moves with O's neighbours, as a core level does."}, {"for": ["In₂O₃, in cells of 180 atoms, cooled at 30 K/ps"], "about": "Plane-wave PAW calculations in the DFT code, on periodic amorphous cells of about 72 metal atoms, which a learned potential quenched and r²SCAN relaxed. The other methods are single points there, and the nuclei are at rest. DD-PBE0 has 1/ε∞ of exact exchange, and HISS is a double range-separated hybrid. DD-RSH-CAM has Thomas and Fermi's range here, counting the d shells, which isn't fitted to ε(q) as the published method's is. Each value is from six to eight cells, which the methods share, so they can agree on a difference that is only the cells' scatter. Cells that began to crystallise were dropped, and r²SCAN aged the rest by keeping the lower forms that passing defects set off. Real films are sputtered or grown, and not quenched. An edge's zero is the electrostatic potential within 0.5 Å of the O nuclei, less the free atom's, as a mean. It depends on the PAW datasets, so only changes between films in one method mean anything. Those aren't band offsets, since the zero moves with O's neighbours, as a core level does."}], "members": [{"member": "In₂O₃, in cells of 150 atoms, cooled at 30 K/ps", "note": "r²SCAN's standard error over 6 cells is 0.008. The two DD hybrids take 1/ε∞ = 0.238.", "r²SCAN": -9.5, "TASK": -9.16, "HSE06": -9.27, "HISS": -9.38, "DD-PBE0": -9.02, "DD-RSH-CAM": -9.05}, {"member": "In₂O₃, in cells of 180 atoms, cooled at 30 K/ps", "note": "r²SCAN's standard error over 7 cells is 0.01. The two DD hybrids take 1/ε∞ = 0.243.", "r²SCAN": -9.45, "TASK": -9.09, "HSE06": -9.21, "HISS": -9.33, "DD-PBE0": -8.95, "DD-RSH-CAM": -8.98}], "agreement": {"margin": 0.03, "all methods": {"on_each_member's_sign": {"agree": 2, "disagree": 0}, "on_each_pair's_order": {"agree": 1, "disagree": 0}}, "TASK against r²SCAN": {"on_each_member's_sign": {"agree": 2, "disagree": 0}, "on_each_pair's_order": {"agree": 1, "disagree": 0}, "mean_difference": 0.35, "mean_absolute_difference_as_percent_of_the_mean_size": 3.7, "mean_absolute_difference_in_changes_between_members_as_percent_of_their_mean_size": 40.0}, "HSE06 against r²SCAN": {"on_each_member's_sign": {"agree": 2, "disagree": 0}, "on_each_pair's_order": {"agree": 1, "disagree": 0}, "mean_difference": 0.235, "mean_absolute_difference_as_percent_of_the_mean_size": 2.5, "mean_absolute_difference_in_changes_between_members_as_percent_of_their_mean_size": 20.0}, "HISS against r²SCAN": {"on_each_member's_sign": {"agree": 2, "disagree": 0}, "on_each_pair's_order": {"agree": 1, "disagree": 0}, "mean_difference": 0.12, "mean_absolute_difference_as_percent_of_the_mean_size": 1.3, "mean_absolute_difference_in_changes_between_members_as_percent_of_their_mean_size": 0.0}, "DD-PBE0 against r²SCAN": {"on_each_member's_sign": {"agree": 2, "disagree": 0}, "on_each_pair's_order": {"agree": 1, "disagree": 0}, "mean_difference": 0.49, "mean_absolute_difference_as_percent_of_the_mean_size": 5.2, "mean_absolute_difference_in_changes_between_members_as_percent_of_their_mean_size": 40.0}, "DD-RSH-CAM against r²SCAN": {"on_each_member's_sign": {"agree": 2, "disagree": 0}, "on_each_pair's_order": {"agree": 1, "disagree": 0}, "mean_difference": 0.46, "mean_absolute_difference_as_percent_of_the_mean_size": 4.9, "mean_absolute_difference_in_changes_between_members_as_percent_of_their_mean_size": 40.0}}}, {"quantity": "electron's effective mass, in m₀", "methods_and_checks": [{"for": ["In₂O₃, in cells of 150 atoms, cooled at 30 K/ps"], "about": "Plane-wave PAW calculations in the DFT code, on periodic amorphous cells of 52 to 72 metal atoms, which a learned potential quenched and r²SCAN relaxed. The other methods are single points there, and the nuclei are at rest. Each value is from six cells, which the methods share, so they can agree on a difference that is only the cells' scatter. Cells that began to crystallise, or that formed an O–O or metal–metal bond, were dropped, and r²SCAN aged the rest by keeping the lower forms that passing defects set off. Real films are sputtered or grown, and not quenched. The mass is the mean of three at the conduction band's minimum, with no carriers."}, {"for": ["In₂O₃, in cells of 180 atoms, cooled at 30 K/ps"], "about": "Plane-wave PAW calculations in the DFT code, on periodic amorphous cells of about 72 metal atoms, which a learned potential quenched and r²SCAN relaxed. The other methods are single points there, and the nuclei are at rest. Each value is from six to eight cells, which the methods share, so they can agree on a difference that is only the cells' scatter. Cells that began to crystallise were dropped, and r²SCAN aged the rest by keeping the lower forms that passing defects set off. Real films are sputtered or grown, and not quenched. The mass is the mean of three at the conduction band's minimum, with no carriers."}], "members": [{"member": "In₂O₃, in cells of 150 atoms, cooled at 30 K/ps", "note": "r²SCAN's standard error over 6 cells is 0.002.", "r²SCAN": 0.179, "TASK": 0.226, "HSE06": 0.202}, {"member": "In₂O₃, in cells of 180 atoms, cooled at 30 K/ps", "note": "r²SCAN's standard error over 7 cells is 0.001.", "r²SCAN": 0.19, "TASK": 0.239, "HSE06": 0.213}], "agreement": {"margin": 0.004, "all methods": {"on_each_member's_sign": {"agree": 2, "disagree": 0}, "on_each_pair's_order": {"agree": 1, "disagree": 0}}, "TASK against r²SCAN": {"on_each_member's_sign": {"agree": 2, "disagree": 0}, "on_each_pair's_order": {"agree": 1, "disagree": 0}, "mean_difference": 0.048, "mean_absolute_difference_as_percent_of_the_mean_size": 26.0, "mean_absolute_difference_in_changes_between_members_as_percent_of_their_mean_size": 18.2}, "HSE06 against r²SCAN": {"on_each_member's_sign": {"agree": 2, "disagree": 0}, "on_each_pair's_order": {"agree": 1, "disagree": 0}, "mean_difference": 0.023, "mean_absolute_difference_as_percent_of_the_mean_size": 12.5, "mean_absolute_difference_in_changes_between_members_as_percent_of_their_mean_size": 0.0}}}, {"quantity": "optical permittivity ε∞", "methods_and_checks": [{"for": ["In₂O₃, in cells of 150 atoms, cooled at 30 K/ps"], "about": "Plane-wave PAW calculations in the DFT code, on periodic amorphous cells of 52 to 72 metal atoms, which a learned potential quenched and r²SCAN relaxed. The other methods are single points there, and the nuclei are at rest. Each value is from six cells, which the methods share, so they can agree on a difference that is only the cells' scatter. Cells that began to crystallise, or that formed an O–O or metal–metal bond, were dropped, and r²SCAN aged the rest by keeping the lower forms that passing defects set off. Real films are sputtered or grown, and not quenched. DD-PBE0's share of exact exchange is here 1.11 over r²SCAN's ε∞ of the cell. Its field is here at one k-point, in place of a 2×2×2 mesh, which lowered its ε∞ by 1% in a cell of InGaZnO₄."}, {"for": ["In₂O₃, in cells of 180 atoms, cooled at 30 K/ps"], "about": "Plane-wave PAW calculations in the DFT code, on periodic amorphous cells of about 72 metal atoms, which a learned potential quenched and r²SCAN relaxed. The other methods are single points there, and the nuclei are at rest. Each value is from six to eight cells, which the methods share, so they can agree on a difference that is only the cells' scatter. Cells that began to crystallise were dropped, and r²SCAN aged the rest by keeping the lower forms that passing defects set off. Real films are sputtered or grown, and not quenched. DD-PBE0's share of exact exchange is here 1.11 over r²SCAN's ε∞ of the cell."}], "members": [{"member": "In₂O₃, in cells of 150 atoms, cooled at 30 K/ps", "note": "r²SCAN's standard error over 6 cells is 0.02.", "r²SCAN": 4.65, "DD-PBE0": 4.2}, {"member": "In₂O₃, in cells of 180 atoms, cooled at 30 K/ps", "note": "r²SCAN's standard error over 7 cells is 0.02.", "r²SCAN": 4.51, "DD-PBE0": 4.11}], "agreement": {"margin": 0.05, "DD-PBE0 against r²SCAN": {"on_each_member's_sign": {"agree": 2, "disagree": 0}, "on_each_pair's_order": {"agree": 1, "disagree": 0}, "mean_difference": -0.425, "mean_absolute_difference_as_percent_of_the_mean_size": 9.3, "mean_absolute_difference_in_changes_between_members_as_percent_of_their_mean_size": 35.7}}}, {"quantity": "ions' part of the static permittivity", "methods_and_checks": [{"for": ["In₂O₃, in cells of 150 atoms, cooled at 30 K/ps"], "about": "Plane-wave PAW calculations in the DFT code, on periodic amorphous cells of 52 to 72 metal atoms, which a learned potential quenched and r²SCAN relaxed. The other methods are single points there, and the nuclei are at rest. Each value is from six cells, which the methods share, so they can agree on a difference that is only the cells' scatter. Cells that began to crystallise, or that formed an O–O or metal–metal bond, were dropped, and r²SCAN aged the rest by keeping the lower forms that passing defects set off. Real films are sputtered or grown, and not quenched. The ions' part is harmonic and at fixed strain, and one soft mode can raise it greatly, so a film's is its cells' median."}, {"for": ["In₂O₃, in cells of 180 atoms, cooled at 30 K/ps"], "about": "Plane-wave PAW calculations in the DFT code, on periodic amorphous cells of about 72 metal atoms, which a learned potential quenched and r²SCAN relaxed. The other methods are single points there, and the nuclei are at rest. Each value is from six to eight cells, which the methods share, so they can agree on a difference that is only the cells' scatter. Cells that began to crystallise were dropped, and r²SCAN aged the rest by keeping the lower forms that passing defects set off. Real films are sputtered or grown, and not quenched. The ions' part is harmonic and at fixed strain, and one soft mode can raise it greatly, so a film's is its cells' median."}], "members": [{"member": "In₂O₃, in cells of 150 atoms, cooled at 30 K/ps", "note": "r²SCAN's standard error over 6 cells is 0.5.", "r²SCAN": 12.4}, {"member": "In₂O₃, in cells of 180 atoms, cooled at 30 K/ps", "note": "r²SCAN's standard error over 7 cells is 0.6.", "r²SCAN": 11.8}]}, {"quantity": "density, in g/cm³", "methods_and_checks": [{"for": ["In₂O₃, in cells of 150 atoms, cooled at 30 K/ps"], "about": "Plane-wave PAW calculations in the DFT code, on periodic amorphous cells of 52 to 72 metal atoms, which a learned potential quenched and r²SCAN relaxed. The other methods are single points there, and the nuclei are at rest. Each value is from six cells, which the methods share, so they can agree on a difference that is only the cells' scatter. Cells that began to crystallise, or that formed an O–O or metal–metal bond, were dropped, and r²SCAN aged the rest by keeping the lower forms that passing defects set off. Real films are sputtered or grown, and not quenched. Measured amorphous oxides with Sn, Si or Mg were compared with the nearest of our films, or with a mean of two. Films with W, Al, Hf or any other added cation weren't checked, nor were any masses, edges or permittivities. Four densities, of In–Si and In–Sn oxides, were 7.2% off in r²SCAN (root mean square), and their changes by 60% of the measured ones, which misses our bars of 5 and 50%. In–Si's three were 5 to 9% too high and In–Sn's 4% too low, but they were measured in different ways. With no bar set, ours were 16 and 21% denser than an ALD Sn–Zn oxide and SnO₂ from solution."}, {"for": ["In₂O₃, in cells of 180 atoms, cooled at 30 K/ps"], "about": "Plane-wave PAW calculations in the DFT code, on periodic amorphous cells of about 72 metal atoms, which a learned potential quenched and r²SCAN relaxed. The other methods are single points there, and the nuclei are at rest. Each value is from six to eight cells, which the methods share, so they can agree on a difference that is only the cells' scatter. Cells that began to crystallise were dropped, and r²SCAN aged the rest by keeping the lower forms that passing defects set off. Real films are sputtered or grown, and not quenched."}], "members": [{"member": "In₂O₃, in cells of 150 atoms, cooled at 30 K/ps", "note": "r²SCAN's standard error over 6 cells is 0.03. Its cells' Bragg strength, a measure of order that is about 1 in a crystal, and lower in a glass's larger cells, is 0.27.", "r²SCAN": 7.01}, {"member": "In₂O₃, in cells of 180 atoms, cooled at 30 K/ps", "note": "r²SCAN's standard error over 7 cells is 0.04. Its cells' Bragg strength, a measure of order that is about 1 in a crystal, and lower in a glass's larger cells, is 0.2.", "r²SCAN": 6.77}]}, {"quantity": "mean In–O bond, in Å", "methods_and_checks": [{"for": ["In₂O₃, in cells of 150 atoms, cooled at 30 K/ps"], "about": "Plane-wave PAW calculations in the DFT code, on periodic amorphous cells of 52 to 72 metal atoms, which a learned potential quenched and r²SCAN relaxed. The other methods are single points there, and the nuclei are at rest. Each value is from six cells, which the methods share, so they can agree on a difference that is only the cells' scatter. Cells that began to crystallise, or that formed an O–O or metal–metal bond, were dropped, and r²SCAN aged the rest by keeping the lower forms that passing defects set off. Real films are sputtered or grown, and not quenched. A metal atom is bonded to each O within 2.65 Å for In, 2.4 Å for Ga, 2.35 Å for Al, 2.7 Å for Sc, 2.95 Å for Y, 3.2 Å for La, 2.15 Å for Si, 2.35 Å for Ge, 2.6 Å for Sn, 2.55 Å for Ti, 2.8 Å for Zr, 2.75 Å for Hf, 2.55 Å for Sb, 2.65 Å for Nb, 2.6 Å for Ta, 2.55 Å for W, 2.65 Å for Mg and 2.5 Å for Zn."}, {"for": ["In₂O₃, in cells of 180 atoms, cooled at 30 K/ps"], "about": "Plane-wave PAW calculations in the DFT code, on periodic amorphous cells of about 72 metal atoms, which a learned potential quenched and r²SCAN relaxed. The other methods are single points there, and the nuclei are at rest. Each value is from six to eight cells, which the methods share, so they can agree on a difference that is only the cells' scatter. Cells that began to crystallise were dropped, and r²SCAN aged the rest by keeping the lower forms that passing defects set off. Real films are sputtered or grown, and not quenched. A metal atom is bonded to each O within 2.65 Å for In, 2.4 for Ga and 2.5 for Zn."}], "members": [{"member": "In₂O₃, in cells of 150 atoms, cooled at 30 K/ps", "note": "r²SCAN's standard error over 6 cells is 0.002.", "r²SCAN": 2.19}, {"member": "In₂O₃, in cells of 180 atoms, cooled at 30 K/ps", "note": "r²SCAN's standard error over 7 cells is 0.003.", "r²SCAN": 2.179}]}, {"quantity": "mean number of bonds of In", "methods_and_checks": [{"for": ["In₂O₃, in cells of 150 atoms, cooled at 30 K/ps"], "about": "Plane-wave PAW calculations in the DFT code, on periodic amorphous cells of 52 to 72 metal atoms, which a learned potential quenched and r²SCAN relaxed. The other methods are single points there, and the nuclei are at rest. Each value is from six cells, which the methods share, so they can agree on a difference that is only the cells' scatter. Cells that began to crystallise, or that formed an O–O or metal–metal bond, were dropped, and r²SCAN aged the rest by keeping the lower forms that passing defects set off. Real films are sputtered or grown, and not quenched. A metal atom is bonded to each O within 2.65 Å for In, 2.4 Å for Ga, 2.35 Å for Al, 2.7 Å for Sc, 2.95 Å for Y, 3.2 Å for La, 2.15 Å for Si, 2.35 Å for Ge, 2.6 Å for Sn, 2.55 Å for Ti, 2.8 Å for Zr, 2.75 Å for Hf, 2.55 Å for Sb, 2.65 Å for Nb, 2.6 Å for Ta, 2.55 Å for W, 2.65 Å for Mg and 2.5 Å for Zn."}, {"for": ["In₂O₃, in cells of 180 atoms, cooled at 30 K/ps"], "about": "Plane-wave PAW calculations in the DFT code, on periodic amorphous cells of about 72 metal atoms, which a learned potential quenched and r²SCAN relaxed. The other methods are single points there, and the nuclei are at rest. Each value is from six to eight cells, which the methods share, so they can agree on a difference that is only the cells' scatter. Cells that began to crystallise were dropped, and r²SCAN aged the rest by keeping the lower forms that passing defects set off. Real films are sputtered or grown, and not quenched. A metal atom is bonded to each O within 2.65 Å for In, 2.4 for Ga and 2.5 for Zn."}], "members": [{"member": "In₂O₃, in cells of 150 atoms, cooled at 30 K/ps", "note": "r²SCAN's standard error over 6 cells is 0.02.", "r²SCAN": 5.65}, {"member": "In₂O₃, in cells of 180 atoms, cooled at 30 K/ps", "note": "r²SCAN's standard error over 7 cells is 0.03.", "r²SCAN": 5.5}]}, {"quantity": "mean number of bonds of O", "methods_and_checks": [{"for": ["In₂O₃, in cells of 150 atoms, cooled at 30 K/ps"], "about": "Plane-wave PAW calculations in the DFT code, on periodic amorphous cells of 52 to 72 metal atoms, which a learned potential quenched and r²SCAN relaxed. The other methods are single points there, and the nuclei are at rest. Each value is from six cells, which the methods share, so they can agree on a difference that is only the cells' scatter. Cells that began to crystallise, or that formed an O–O or metal–metal bond, were dropped, and r²SCAN aged the rest by keeping the lower forms that passing defects set off. Real films are sputtered or grown, and not quenched. A metal atom is bonded to each O within 2.65 Å for In, 2.4 Å for Ga, 2.35 Å for Al, 2.7 Å for Sc, 2.95 Å for Y, 3.2 Å for La, 2.15 Å for Si, 2.35 Å for Ge, 2.6 Å for Sn, 2.55 Å for Ti, 2.8 Å for Zr, 2.75 Å for Hf, 2.55 Å for Sb, 2.65 Å for Nb, 2.6 Å for Ta, 2.55 Å for W, 2.65 Å for Mg and 2.5 Å for Zn."}, {"for": ["In₂O₃, in cells of 180 atoms, cooled at 30 K/ps"], "about": "Plane-wave PAW calculations in the DFT code, on periodic amorphous cells of about 72 metal atoms, which a learned potential quenched and r²SCAN relaxed. The other methods are single points there, and the nuclei are at rest. Each value is from six to eight cells, which the methods share, so they can agree on a difference that is only the cells' scatter. Cells that began to crystallise were dropped, and r²SCAN aged the rest by keeping the lower forms that passing defects set off. Real films are sputtered or grown, and not quenched. A metal atom is bonded to each O within 2.65 Å for In, 2.4 for Ga and 2.5 for Zn."}], "members": [{"member": "In₂O₃, in cells of 150 atoms, cooled at 30 K/ps", "note": "r²SCAN's standard error over 6 cells is 0.01.", "r²SCAN": 3.77}, {"member": "In₂O₃, in cells of 180 atoms, cooled at 30 K/ps", "note": "r²SCAN's standard error over 7 cells is 0.02.", "r²SCAN": 3.67}]}]}